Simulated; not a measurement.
{"formula": "CuIn2", "space_group": "Fddd", "property": "Bader charges", "method": {"name": "r²SCAN, with Bader's analysis of the density", "program": "our DFT code", "known_error": "In our tests on over 100 crystals, our DFT code's and VASP's mean charges of an element differed by 0.01 e in the median, and by about 0.3 e at most, in perchlorates, where our DFT code's match a calculation with all the electrons."}, "notes": ["A Bader charge is not an oxidation state: in a salt it's usually smaller, and in an alloy it also counts how the atoms share the space.", "Our own script averages the atoms' charges, and gives any maximum of the density on a bond between two like atoms of a non-metal or metalloid to those atoms.", "Electrons between the atoms, as in an electride, count as an atom's unless the density has a maximum there."], "values": {"mean_charges_e": {"Cu": -0.33, "In": 0.16}, "mean_basin_volumes_Å3": {"Cu": 15.3, "In": 21.9}}, "structure": {"origin_choice": 2, "cell": {"a": 5.499, "b": 9.778, "c": 17.595}, "sites": [["Cu", "16g", 0.125, 0.125, 0.2522], ["In", "16f", 0.125, 0.2882, 0.125], ["In", "16g", 0.125, 0.125, 0.5399]], "relaxed_in": "r²SCAN", "starting_structure": "a calculated one from the Open Quantum Materials Database"}, "ground_state": {"method": "r²SCAN", "program": "our DFT code", "energy_above_hull_meV_per_atom": 62, "magnetic_order": "none"}, "notes_on_the_results": {"notes": ["The remaining notes are on the crystal's structure and ground state.", "The crystal lies 62 meV per atom above another structure of this formula, one built by analogy with a form of AuIn₂, in space group Fm-3m."]}, "run_times": {"this_property": ["Our DFT code, r²SCAN single point with Bader charges (12 atoms, 384 k-points): 22 s on 16 vCPUs (Intel Xeon)."]}}